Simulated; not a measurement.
{"material": "ScRe₂ on 6H-SiC(000-1)", "family": "contacts to silicon carbide", "design": {"semiconductor": "6H-SiC", "face": "(000-1)", "contact": "ScRe2"}, "name": "ScRe₂ on 6H-SiC(000-1)", "semiconductor": "6H-SiC", "semiconductor_face": "(000-1)", "contact": "ScRe2", "contact_structure": "relaxed from COD 1522214", "contact_space_group": "P6_3/mmc", "spin": "none, so any magnetic order is left out", "terminating_element": null, "segregated_element": null, "method": "Periodic cells of alternating semiconductor and contact, each with two interfaces and its own orientation of the contact, which takes the strain. The learned potential PET-MAD chose each cell's endings and arrangement. Our DFT code then relaxed all but the semiconductor's middle in r²SCAN (PAW, 480 eV). A barrier joins r²SCAN's Fermi level to the bulk's HSE06 band edges through the electrostatic potential in that middle, with spin–orbit coupling in the valence edge. It is the named face's, and the interface energy is the mean of that face's and the opposite one's. The interface energy is against the bulk semiconductor and the strained contact, whose strain energy is the learned potential's, at the chemical potentials given, which are in the middle of any range that is left free, and against the pure element for any added atoms. That with no reservoir has each cell at the potentials that favour it least, of those that the two crystals allow. A relaxation has settled once its forces are under 0.12 eV/Å and the next step promises under 0.03 eV, or once they are under 0.35 eV/Å and two steps have gained under 0.03 eV.", "check_against_measurements": {"summary": "This method failed its comparison with measurements on such contacts. Against 8 published barriers of cleanly laid or reacted contacts on bare 6H-SiC, it was 0.39 eV off (root mean square), and 0.18 eV too high on average. Seven more, on oxygen-covered 3C-SiC, were 0.71 eV too low. Over all 15, the difference between two contacts was 0.51 eV off, which is worse than the 0.41 eV of predicting none, and had the right sign in only 12 of 23 pairs that differ by 0.2 eV or more. Most compounds, and interface energies, are unchecked. The calculated gaps are 0.11 to 0.14 eV under the measured ones in Hara's thesis (Kyoto University). So these values are this method's, and aren't known to be a real contact's.", "properties": {}}, "notes": ["with one cell, the barrier is that of the arrangement found, and another search could give a different one", "on this polar face the barrier is rough, as the potential's slope in the semiconductor's middle is followed in a straight line to the face", "every interface is clean and at 0 K; the search lets the outer 3 to 4 Å of each crystal mix, which for a reactive metal can take up most or all of the contact, as that may be only 11 Å thick", "the search is short and can miss the lowest arrangement, and the barriers have no image lowering or band bending", "the k-mesh is shifted to leave out the zone's centre, so states at a band's very edge aren't sampled; a negative barrier means that the Fermi level lies in the band, and its size is rough", "VASP supplied the band edges' small steps from the k-mesh to the true extrema, and the spin–orbit shift", "the search could add or remove outer atoms, so the element that meets the contact needn't be the one that usually ends this face"], "electron_barrier_eV": 0.75, "hole_barrier_eV": 2.16, "hse06_band_gap_eV": 2.91, "interface_energy_J_per_m2": 0.94, "interface_energy_with_no_reservoir_J_per_m2": 1.23, "values_are": "means over the cells", "cells_without_a_result": 0, "barrier_standard_error_eV": 0.27, "barrier_standard_error_is": "from the 0.27 eV by which such a contact's cells usually scatter", "chemical_potentials_against_the_elements_eV": {"Si": -0.36, "C": -0.36, "Sc": -0.59, "Re": -0.3}, "cells": [{"contact_face": "(0001)", "contact_strains_percent": [1.2, 1.2], "area_angstrom2": 24.6, "formula": "C27Re17Sc10Si27", "electron_barrier_eV": 0.75, "hole_barrier_eV": 2.16, "interface_energy_J_per_m2": 0.94, "rough_electron_barrier_at_the_opposite_face_eV": 0.61, "k_mesh": [6, 6, 1], "largest_force_eV_per_angstrom": 0.208, "relaxation_settled": true, "thickest_mixed_layer_angstrom": 0.0, "contact_atoms": 27, "contact_atoms_over_3.6_angstrom_from_the_semiconductors": 21, "structure_from_the_learned_potential": {"lattice_angstrom": [[4.615, 2.664, 0.0], [-4.615, 2.664, 0.0], [-0.098, -1.736, 41.546]], "species": ["Re", "Re", "Re", "Sc", "Sc", "Re", "Si", "Si", "Si", "C", "C", "C", "Si", "Si", "Si", "C", "C", "C", "Si", "Si", "Si", "C", "C", "C", "Si", "Si", "Si", "C", "C", "C", "Si", "Si", "Si", "C", "C", "C", "Si", "Si", "Si", "C", "C", "C", "Si", "Si", "Si", "C", "C", "C", "Si", "Si", "Si", "C", "C", "C", "Si", "Si", "Si", "C", "C", "C", "Sc", "Re", "Sc", "Re", "Re", "Re", "Sc", "Re", "Sc", "Re", "Re", "Re", "Sc", "Re", "Sc", "Re", "Re", "Re", "Sc", "Re", "Sc"], "cartesian_positions_angstrom": [[2.327, 2.237, -14.583], [0.009, 0.884, -14.58], [-2.284, 2.216, -14.59], [0.008, 3.556, -12.9], [3.076, 3.552, -12.306], [-3.078, 3.555, -12.193], [-1.532, 4.39, -10.364], [1.49, 4.463, -10.365], [0.04, 1.81, -10.367], [-1.539, 0.89, -9.813], [1.536, 0.891, -9.733], [-0.0, 3.555, -9.731], [-1.538, 0.89, -7.888], [0.001, 3.554, -7.845], [1.538, 0.89, -7.847], [1.544, 2.667, -7.256], [-0.004, 0.005, -7.256], [-1.539, 2.66, -7.256], [-1.538, 2.662, -5.347], [-0.002, 0.003, -5.348], [1.543, 2.667, -5.348], [1.539, 0.889, -4.727], [-1.537, 0.888, -4.722], [0.0, 3.553, -4.728], [1.538, 0.888, -2.831], [-1.538, 0.888, -2.831], [0.0, 3.553, -2.831], [0.0, 1.776, -2.204], [1.538, 4.441, -2.204], [-1.538, 4.441, -2.204], [0.0, 1.776, -0.317], [1.538, 4.441, -0.317], [-1.538, 4.441, -0.317], [-1.538, 2.664, 0.307], [0.0, 0.0, 0.307], [1.538, 2.664, 0.307], [-1.538, 2.664, 2.2], [0.0, 0.0, 2.2], [1.538, 2.664, 2.2], [0.0, 1.776, 2.831], [1.538, 4.441, 2.831], [-1.538, 4.441, 2.831], [0.0, 1.774, 4.714], [1.538, 4.439, 4.715], [-1.539, 4.439, 4.715], [1.538, 0.885, 5.348], [-1.539, 0.886, 5.348], [0.0, 3.551, 5.349], [-1.538, 0.886, 7.224], [0.0, 3.549, 7.225], [1.537, 0.885, 7.224], [-1.536, 2.663, 7.855], [1.539, 2.657, 7.858], [-0.004, -0.001, 7.86], [-1.546, 2.685, 9.734], [1.569, 2.663, 9.737], [-0.008, 5.301, 9.741], [-1.543, 0.892, 10.396], [0.009, 3.553, 10.399], [-3.071, 3.539, 10.4], [0.012, 1.783, 11.883], [-3.021, 1.786, 12.109], [3.063, 1.78, 12.458], [-1.608, 1.798, 14.207], [0.649, 3.103, 14.236], [0.648, 0.519, 14.268], [2.986, 1.811, 15.782], [1.478, 4.476, 16.346], [-0.076, 1.815, 16.85], [2.26, 3.098, 18.469], [-0.139, 4.48, 18.472], [-2.358, 3.195, 18.475], [-0.078, 1.818, 20.089], [1.463, 4.481, 20.6], [3.002, 1.819, 21.082], [0.66, 3.094, 22.699], [-1.549, 1.822, 22.7], [0.667, 0.541, 22.702], [3.0, 1.819, 24.332], [1.461, 4.48, 24.802], [-0.078, 1.818, 25.386]]}, "structure_relaxed_in_r2scan": {"lattice_angstrom": [[4.615, 2.664, 0.0], [-4.615, 2.664, 0.0], [-0.023, -1.752, 41.535]], "species": ["Re", "Re", "Re", "Sc", "Sc", "Re", "Si", "Si", "Si", "C", "C", "C", "Si", "Si", "Si", "C", "C", "C", "Si", "Si", "Si", "C", "C", "C", "Si", "Si", "Si", "C", "C", "C", "Si", "Si", "Si", "C", "C", "C", "Si", "Si", "Si", "C", "C", "C", "Si", "Si", "Si", "C", "C", "C", "Si", "Si", "Si", "C", "C", "C", "Si", "Si", "Si", "C", "C", "C", "Sc", "Re", "Sc", "Re", "Re", "Re", "Sc", "Re", "Sc", "Re", "Re", "Re", "Sc", "Re", "Sc", "Re", "Re", "Re", "Sc", "Re", "Sc"], "cartesian_positions_angstrom": [[2.316, 2.255, -14.583], [-0.031, 0.884, -14.582], [-2.287, 2.197, -14.582], [0.002, 3.553, -12.999], [3.075, 3.553, -12.285], [-3.075, 3.554, -12.255], [-1.519, 4.375, -10.386], [1.472, 4.457, -10.388], [0.049, 1.826, -10.387], [-1.538, 0.889, -9.816], [1.539, 0.888, -9.744], [0.0, 3.552, -9.698], [-1.537, 0.887, -7.907], [0.0, 3.554, -7.837], [1.539, 0.888, -7.858], [1.548, 2.664, -7.245], [-0.003, 0.009, -7.243], [-1.543, 2.656, -7.246], [-1.538, 2.661, -5.349], [-0.003, 0.004, -5.347], [1.543, 2.664, -5.349], [1.539, 0.887, -4.72], [-1.54, 0.89, -4.717], [0.002, 3.553, -4.722], [1.538, 0.888, -2.831], [-1.538, 0.888, -2.831], [0.0, 3.553, -2.831], [0.0, 1.776, -2.204], [1.538, 4.441, -2.204], [-1.538, 4.441, -2.204], [0.0, 1.776, -0.317], [1.538, 4.441, -0.317], [-1.538, 4.441, -0.317], [-1.538, 2.664, 0.307], [0.0, 0.0, 0.307], [1.538, 2.664, 0.307], [-1.538, 2.664, 2.2], [0.0, 0.0, 2.2], [1.538, 2.664, 2.2], [0.0, 1.776, 2.831], [1.538, 4.441, 2.831], [-1.538, 4.441, 2.831], [-0.004, 1.777, 4.72], [1.537, 4.443, 4.719], [-1.537, 4.439, 4.72], [1.536, 0.89, 5.346], [-1.542, 0.888, 5.346], [0.002, 3.553, 5.351], [-1.542, 0.892, 7.234], [-0.001, 3.555, 7.238], [1.535, 0.887, 7.234], [-1.536, 2.67, 7.858], [1.537, 2.658, 7.855], [-0.01, 0.006, 7.856], [-1.559, 2.687, 9.752], [1.558, 2.67, 9.748], [-0.014, 5.308, 9.75], [-1.561, 0.901, 10.4], [0.014, 3.563, 10.4], [-3.082, 3.537, 10.398], [-0.006, 1.772, 11.887], [-3.094, 1.774, 12.117], [3.081, 1.781, 12.474], [-1.484, 1.796, 14.267], [0.757, 3.09, 14.253], [0.751, 0.5, 14.264], [3.07, 1.802, 15.818], [1.524, 4.466, 16.349], [-0.017, 1.804, 16.902], [2.312, 3.092, 18.484], [-0.076, 4.469, 18.487], [-2.305, 3.186, 18.489], [-0.022, 1.807, 20.084], [1.519, 4.47, 20.606], [3.064, 1.806, 21.132], [0.735, 3.089, 22.718], [-1.499, 1.805, 22.717], [0.735, 0.52, 22.719], [3.059, 1.806, 24.308], [1.514, 4.469, 24.844], [-0.025, 1.804, 25.373]]}}], "notes_on_the_results": {"notes": ["the search could add or remove atoms at the chemical potentials given, as if from a reservoir, and the interface energy includes what that gained; had the two crystals been their only source, with pure elements left over, the same cells would give 1.23 J/m², or less if those elements reacted in turn"]}, "run_times": ["structure search with the learned potential PET-MAD (81 atoms): 543 s on 16 vCPUs (AMD EPYC).", "r²SCAN relaxation in our DFT code (81 atoms): 507 s on 16 vCPUs (Intel Xeon).", "r²SCAN single point in our DFT code (81 atoms): 283 s on 16 vCPUs (Intel Xeon)."]}